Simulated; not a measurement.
{"material": "amorphous SiO₂/largely crystalline HfO₂ with an oxide layer of 50% Al and 50% B", "family": "dipole layers between amorphous silica and largely crystalline hafnia", "design": {"dopant": "Al", "codopant": "B", "share": 50}, "added_cations_1e14_per_cm2": {"Al": 3.63, "B": 3.63}, "method": "Learned potentials made this structure. NEP89 quenched the two films, and PET-MAD relaxed them, and then, with every mass set to 25 u, melted the middle of the stack at 5000 K, held it at 3200 K for 4.5 ps, cooled it to 1400 K in 9 ps and then to 100 K, and relaxed it. r²SCAN at 500 eV (PAW, Γ point, dipole correction) then relaxed it for up to 12 steps, towards 0.12 eV/Å. Atoms tagged 0 stayed where the potentials put them, and those tagged 2 moved as one body. The undoped stacks' and crystalline oxides' values were calculated beforehand in the DFT code, with the same PAW files. A threshold shift is the vacuum step of a blank, which is the same stack with a layer of HfO₂, less this stack's.", "check_against_measurements": "This method missed its check: for six elements, differences between mean shifts were 0.32 V off, where 0.25 was allowed and predicting no change gives 0.44. That supports a large change's direction, and not its size. The other quantities are unchecked. Measured with Al alone, in other stacks: +40 mV for each 10¹⁴/cm² (Suarez-Segovia et al., IEEE Electron Device Letters), and +0.12 V for 0.56 nm of its oxide (Zheng et al., IEEE Transactions on Electron Devices, 2022). No measured shift was compared for B.", "limits": "There is no silicon channel, gate metal or fixed charge, and the layer was put at the interface by hand. The potentials have no explicit long-range electrostatics. PET-MAD's energies favour large dipoles more than r²SCAN's do, so it probably exaggerates differences between layers. The slab's free faces can set its gap. The melt's height is fixed by an assumed volume for each oxide, which the added thickness mostly repeats.", "note": "This is one small glass. Its step scatters from glass to glass by 0.6 to 1.2 V, depending on the layer, so only the mean of many is a prediction. A state's shares are as the DFT code divides it among the atoms, and another division would give other shares.", "zero_of_the_shifts": "The blank only adds HfO₂ to HfO₂, which should shift nothing, yet its vacuum step lies 0.26 ± 0.05 V from that of the stack with no layer, for an unknown cause. So the zero of these shifts is unsure by about that much, and those from the blank were mostly more negative than the measured ones.", "threshold_shift_of_all_cells_V": {"mean": 0.003, "standard_error": 0.094, "cells": 128, "mean_from_the_stack_with_no_layer": 0.268}, "r2SCAN": {"vacuum_step_hafnia_less_silica_eV": -0.711, "slab_gap_eV": 4.228, "highest_filled_state_shares": {"O": 0.95, "Si": 0.01, "Hf": 0.03, "B": 0.0, "Al": 0.0}, "lowest_empty_state_shares": {"O": 0.46, "Si": 0.0, "Hf": 0.54, "B": 0.0, "Al": 0.0}, "threshold_shift_V": -0.063, "largest_force_left_eV_per_angstrom": 0.117, "dopants": {"Al": {"effective_coordination_number": 4.32, "oxygen_bond_angstrom": 1.793, "share_of_its_oxygens_on_Si": 0.23, "share_of_its_oxygens_on_Hf": 0.62}, "B": {"effective_coordination_number": 2.9, "oxygen_bond_angstrom": 1.364, "share_of_its_oxygens_on_Si": 0.45, "share_of_its_oxygens_on_Hf": 0.36}}, "Si_O_Si_bridges": 41, "oxygens_on_one_Si": 14, "O_O_bonds": 0}, "structure_from_the_learned_potentials": {"cell_angstrom": [10.5, 10.5, 29.0], "elements": "O O O O O O Si O O O O Si O Si O O O O O O Si Si O O O Si O O Si Si O O Si O O O Si Si O O O Si O Si O Si O O O O O Si Si Si O O Si Si O Si O Si O Si O O O Si O O O Si O O O Hf O O O Hf Hf Hf O O O Hf Hf O O O O O O O O O O O Hf O O Hf O Hf O Hf O O Hf Hf O O Hf O O Hf Hf Hf O O O O O Hf Hf Hf O O O O O O Hf O O O Hf Hf O O Hf Hf O O O B O B B O Al O O Al O O O O Al O O B O Al", "tags": "10001101011011010100010001101011110100110100101110011000110110110010001012112222121121221212222111111221211221212112211222212111121221121112221211111111111111111111", "positions_angstrom": [[8.837, 7.838, 12.999], [0.661, 9.747, 8.403], [6.392, 0.08, 6.138], [7.056, 6.276, 8.028], [5.448, 2.053, 14.681], [6.7, 4.494, 10.116], [3.548, 4.322, 8.649], [8.76, 9.279, 15.319], [1.014, 5.761, 5.78], [1.833, 9.333, 10.885], [3.743, 9.323, 12.798], [2.032, 4.522, 6.079], [6.026, 7.952, 12.754], [7.068, 9.409, 10.123], [0.21, 8.219, 6.285], [8.737, 2.234, 9.739], [8.786, 9.761, 7.127], [3.492, 5.526, 9.674], [6.623, 9.384, 8.552], [3.448, 2.837, 9.297], [7.683, 5.137, 8.958], [4.883, 8.699, 11.864], [4.848, 4.446, 7.68], [6.923, 8.059, 6.202], [3.56, 4.6, 5.427], [0.031, 5.973, 9.76], [4.871, 5.02, 11.933], [0.083, 6.417, 8.191], [1.495, 10.318, 9.675], [8.781, 2.547, 8.152], [7.513, 7.947, 10.668], [1.814, 3.386, 12.769], [8.025, 8.394, 16.469], [4.012, 7.66, 10.909], [0.452, 0.403, 6.024], [9.365, 1.537, 12.304], [10.4, 6.648, 6.581], [6.131, 1.59, 6.705], [0.512, 4.745, 10.821], [8.336, 10.365, 10.487], [1.228, 3.154, 5.63], [1.208, 4.743, 12.292], [7.602, 1.926, 7.264], [0.953, 1.858, 6.591], [1.301, 6.963, 10.239], [5.069, 4.354, 6.073], [8.923, 5.807, 9.899], [5.687, 9.77, 10.929], [6.701, 3.367, 12.726], [2.431, 1.623, 7.2], [10.278, 2.245, 7.645], [9.362, 1.108, 10.738], [6.776, 2.875, 14.315], [3.51, 1.493, 8.392], [5.62, 2.829, 5.753], [5.017, 1.381, 7.858], [7.504, 7.417, 12.225], [6.458, 4.629, 11.756], [8.871, 6.285, 6.095], [2.833, 6.62, 10.631], [0.41, 0.896, 10.271], [7.275, 6.494, 6.436], [2.632, 5.758, 12.113], [2.171, 9.647, 12.451], [2.263, 4.556, 7.691], [8.531, 4.134, 8.02], [7.01, 4.07, 15.41], [10.399, 9.663, 6.957], [6.222, 5.468, 5.681], [3.064, 0.186, 9.202], [2.002, 0.687, 12.7], [7.186, 9.444, 7.017], [4.401, 5.374, 16.35], [3.996, 10.238, 23.561], [2.772, 9.095, 18.073], [9.297, 7.557, 19.372], [9.232, 2.591, 21.559], [7.492, 7.797, 23.515], [7.498, 10.24, 23.564], [5.744, 3.838, 23.143], [8.77, 4.294, 19.638], [7.495, 1.18, 22.038], [0.144, 6.596, 15.51], [6.764, 8.97, 17.27], [3.994, 2.545, 23.51], [10.181, 8.228, 14.421], [3.998, 6.425, 22.038], [9.245, 0.061, 21.75], [2.065, 6.55, 17.877], [3.993, 4.988, 23.569], [0.451, 6.438, 19.884], [2.238, 2.584, 21.558], [0.499, 4.984, 23.573], [9.24, 7.838, 21.558], [5.747, 0.062, 21.746], [9.766, 0.779, 17.511], [4.989, 9.85, 19.106], [0.1, 3.711, 19.075], [1.982, 2.463, 19.397], [7.85, 6.185, 19.976], [4.75, 4.032, 19.355], [5.748, 9.09, 23.136], [5.741, 2.588, 21.555], [3.986, 5.5, 18.338], [7.494, 4.989, 23.573], [9.295, 0.191, 19.314], [2.387, 4.04, 18.182], [0.489, 2.542, 23.514], [9.242, 3.839, 23.148], [6.116, 8.35, 19.079], [5.747, 5.309, 21.754], [3.803, 1.478, 19.857], [7.495, 6.428, 22.043], [3.816, 6.875, 19.849], [2.51, 1.829, 15.277], [2.249, 9.087, 23.136], [0.499, 6.422, 22.041], [5.716, 2.345, 19.234], [3.434, 7.427, 15.531], [2.254, 7.834, 21.551], [7.488, 2.546, 23.516], [4.002, 7.795, 23.509], [9.247, 5.312, 21.761], [1.994, 7.902, 19.429], [3.995, 1.176, 22.036], [0.715, 5.09, 17.61], [9.248, 8.134, 17.52], [3.924, 10.28, 16.252], [0.413, 1.264, 19.997], [0.504, 7.793, 23.508], [7.588, 1.329, 19.864], [2.247, 5.306, 21.751], [9.246, 9.091, 23.141], [0.699, 4.364, 15.709], [7.647, 6.898, 15.895], [0.497, 10.234, 23.567], [7.153, 5.318, 16.938], [0.834, 0.797, 16.329], [9.113, 5.416, 17.897], [2.243, 0.058, 21.747], [0.494, 1.174, 22.041], [2.245, 3.838, 23.144], [7.92, 9.074, 19.68], [5.748, 7.837, 21.551], [8.162, 1.974, 14.334], [9.306, 1.684, 13.682], [4.023, 5.627, 14.084], [3.938, 5.432, 12.797], [0.407, 5.408, 14.887], [7.258, 3.688, 18.533], [2.862, 8.876, 16.273], [0.221, 9.069, 19.56], [0.01, 1.573, 14.422], [3.796, 0.212, 18.119], [1.194, 9.44, 15.811], [1.184, 8.671, 13.254], [4.85, 1.724, 17.509], [5.888, 6.443, 18.132], [1.681, 1.98, 13.734], [7.402, 5.81, 12.283], [2.121, 1.154, 17.865], [3.946, 6.194, 15.369], [0.351, 5.421, 13.487], [4.249, 1.463, 15.785]]}, "structure_after_r2SCAN": {"cell_angstrom": [10.5, 10.5, 29.0], "elements": "O O O O O O Si O O O O Si O Si O O O O O O Si Si O O O Si O O Si Si O O Si O O O Si Si O O O Si O Si O Si O O O O O Si Si Si O O Si Si O Si O Si O Si O O O Si O O O Si O O O Hf O O O Hf Hf Hf O O O Hf Hf O O O O O O O O O O O Hf O O Hf O Hf O Hf O O Hf Hf O O Hf O O Hf Hf Hf O O O O O Hf Hf Hf O O O O O O Hf O O O Hf Hf O O Hf Hf O O O B O B B O Al O O Al O O O O Al O O B O Al", "tags": "10001101011011010100010001101011110100110100101110011000110110110010001012112222121121221212222111111221211221212112211222212111121221121112221211111111111111111111", "positions_angstrom": [[8.836, 7.639, 12.8], [0.661, 9.747, 8.403], [6.392, 0.08, 6.138], [7.056, 6.276, 8.028], [5.238, 1.925, 14.402], [6.664, 4.438, 10.031], [3.548, 4.322, 8.649], [8.506, 9.186, 14.925], [1.014, 5.761, 5.78], [1.856, 9.255, 10.82], [3.677, 9.354, 12.796], [2.032, 4.522, 6.079], [6.012, 7.981, 12.79], [6.998, 9.346, 10.127], [0.21, 8.219, 6.285], [8.696, 2.158, 9.707], [8.786, 9.761, 7.127], [3.474, 5.588, 9.605], [6.623, 9.384, 8.552], [3.448, 2.837, 9.297], [7.683, 5.137, 8.958], [4.836, 8.68, 11.913], [4.848, 4.446, 7.68], [6.923, 8.059, 6.202], [3.56, 4.6, 5.427], [-0.0, 5.928, 9.726], [4.741, 4.73, 11.808], [0.083, 6.417, 8.191], [1.495, 10.301, 9.673], [8.781, 2.547, 8.152], [7.355, 7.846, 10.617], [1.752, 3.142, 12.464], [7.704, 8.34, 16.062], [3.953, 7.555, 11.056], [0.452, 0.403, 6.024], [9.226, 1.516, 12.223], [10.4, 6.648, 6.581], [6.131, 1.59, 6.705], [0.523, 4.582, 10.565], [8.308, 10.25, 10.48], [1.228, 3.154, 5.63], [1.139, 4.521, 12.065], [7.602, 1.926, 7.264], [0.953, 1.858, 6.591], [1.219, 6.909, 10.303], [5.069, 4.354, 6.073], [8.895, 5.807, 9.916], [5.609, 9.721, 10.914], [6.668, 3.19, 12.522], [2.431, 1.623, 7.2], [10.278, 2.245, 7.645], [9.302, 1.023, 10.694], [6.6, 2.717, 14.112], [3.51, 1.493, 8.392], [5.62, 2.829, 5.753], [5.017, 1.381, 7.858], [7.404, 7.321, 12.176], [6.36, 4.496, 11.651], [8.871, 6.285, 6.095], [2.763, 6.573, 10.64], [0.374, 0.833, 10.287], [7.275, 6.494, 6.436], [2.543, 5.553, 12.012], [2.073, 9.44, 12.427], [2.263, 4.556, 7.691], [8.531, 4.134, 8.02], [6.796, 3.957, 15.142], [10.399, 9.663, 6.957], [6.222, 5.468, 5.681], [3.064, 0.186, 9.202], [1.604, 0.389, 12.788], [7.186, 9.444, 7.017], [4.37, 5.262, 16.056], [3.611, 10.294, 23.214], [2.466, 9.153, 17.842], [8.939, 7.619, 19.008], [8.848, 2.647, 21.213], [7.108, 7.854, 23.169], [7.114, 10.296, 23.217], [5.359, 3.895, 22.797], [8.41, 4.37, 19.291], [7.11, 1.236, 21.692], [-0.104, 6.385, 15.213], [6.468, 8.96, 16.873], [3.609, 2.601, 23.164], [10.082, 8.126, 14.276], [3.614, 6.481, 21.691], [8.861, 0.117, 21.403], [1.693, 6.616, 17.511], [3.608, 5.044, 23.222], [0.066, 6.466, 19.529], [1.854, 2.641, 21.212], [0.114, 5.041, 23.226], [8.856, 7.895, 21.211], [5.363, 0.118, 21.4], [9.463, 0.756, 17.167], [4.722, 9.925, 18.774], [-0.246, 3.762, 18.764], [1.621, 2.556, 19.078], [7.486, 6.266, 19.623], [4.317, 4.066, 19.048], [5.363, 9.146, 22.789], [5.356, 2.644, 21.209], [3.624, 5.54, 18.02], [7.109, 5.046, 23.226], [8.945, 0.27, 18.986], [2.023, 4.107, 17.826], [0.104, 2.599, 23.167], [8.858, 3.896, 22.801], [5.809, 8.409, 18.694], [5.362, 5.365, 21.407], [3.439, 1.498, 19.533], [7.111, 6.484, 21.697], [3.396, 6.862, 19.536], [2.312, 1.835, 15.075], [1.864, 9.143, 22.789], [0.114, 6.478, 21.694], [5.364, 2.403, 18.941], [3.369, 7.381, 15.48], [1.87, 7.89, 21.205], [7.103, 2.602, 23.169], [3.618, 7.852, 23.162], [8.862, 5.369, 21.414], [1.617, 7.924, 19.103], [3.61, 1.232, 21.689], [0.336, 5.132, 17.276], [8.937, 8.037, 17.101], [3.637, 10.271, 16.013], [0.058, 1.33, 19.653], [0.119, 7.849, 23.161], [7.232, 1.395, 19.516], [1.862, 5.363, 21.404], [8.862, 9.147, 22.794], [0.383, 4.162, 15.467], [7.24, 6.847, 15.534], [0.112, 10.29, 23.22], [6.693, 5.298, 16.594], [0.59, 0.733, 16.099], [8.722, 5.389, 17.543], [1.859, 0.115, 21.4], [0.11, 1.231, 21.694], [1.86, 3.894, 22.797], [7.604, 9.143, 19.277], [5.363, 7.893, 21.205], [7.944, 1.783, 14.234], [9.109, 1.614, 13.589], [4.062, 5.817, 13.826], [3.878, 5.31, 12.639], [0.152, 5.173, 14.603], [6.841, 3.764, 18.253], [2.643, 8.837, 16.072], [-0.147, 9.113, 19.196], [-0.193, 1.588, 14.313], [3.472, 0.283, 17.883], [0.953, 9.345, 15.566], [1.198, 8.277, 13.111], [4.547, 1.77, 17.215], [5.496, 6.516, 17.855], [1.473, 1.874, 13.567], [7.172, 5.729, 12.254], [1.807, 1.197, 17.61], [3.92, 6.202, 15.156], [0.185, 5.127, 13.213], [4.015, 1.424, 15.519]]}, "run_times": ["melt and quench of 2 cells with the learned potential PET-MAD, 64 runs (164 atoms): 2,103 to 6,297 s each on 4 vCPUs (AMD EPYC, Intel Xeon).", "r²SCAN relaxation, 128 runs (164 atoms): 118 to 925 s each on 16 vCPUs (AMD EPYC, Intel Xeon).", "HSE06 single point, 4 runs (164 atoms): 369 to 558 s each on 16 vCPUs (AMD EPYC)."]}